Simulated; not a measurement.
{"formula": "CaBi7Ti6O24", "space_group": "P1", "property": "electric field gradients and quadrupole couplings", "method": {"name": "r²SCAN", "program": "dft", "known_error": "In our tests on 74 crystals, none a known magnet or with a U, 83 quadrupole couplings lay typically 10% from the measured ones, but small ones can be far off, and in four salts with nearly degenerate d orbitals Fe's Mössbauer splittings were mostly 1.6 to 3 times too large."}, "notes": ["The gradients are for atoms at rest. Vzz is the tensor's principal value of largest size. A coupling is the size of eQVzz/h, for the isotope's tabulated quadrupole moment Q (Stone, IAEA, INDC(NDS)-0833, 2021, and for Bi arXiv:2503.19488). A site's number counts its element's sites in the structure's order. The gradients are calculated with harder PAW data than usual, which can change the gradients at elements other than Bi by about a tenth.", "Spin–orbit coupling is left out, which can move the gradients at and beside Bi. In our tests it moved some heavy elements' by next to nothing, and Bi's in Bi₂Se₃ by over half.", "The gradients are those of the magnetic state, whose order, uneven filling of the orbitals or slight distortion can give a site a gradient or an asymmetry that the structure's symmetry forbids. Where it makes a site's atoms differ, the largest is given. An NQR line leaves out the hyperfine field of that order, which would split it.", "The remaining notes are on the crystal's structure and ground state.", "r²SCAN can choose the wrong magnetic order, or give one to a crystal that really has none."], "caution": "Some of these results are doubtful; see the notes after them.", "values": {"sites": {"Ca": {"Vzz_1e21_V_per_m2": -1.29, "asymmetry": 0.43, "isotope": "43Ca", "quadrupole_coupling_size_MHz": 1.27, "highest_NQR_line_MHz": 0.268}, "Bi1": {"Vzz_1e21_V_per_m2": -25.9, "asymmetry": 0.35, "Vzz_axis": "at 35° to its shortest bond (to O)", "isotope": "209Bi", "quadrupole_coupling_size_MHz": 264, "highest_NQR_line_MHz": 43.5}, "Bi2": {"Vzz_1e21_V_per_m2": -39.1, "asymmetry": 0.43, "Vzz_axis": "at 33° to its shortest bond (to O)", "isotope": "209Bi", "quadrupole_coupling_size_MHz": 399, "highest_NQR_line_MHz": 65.5}, "Bi3": {"Vzz_1e21_V_per_m2": -39.6, "asymmetry": 0.41, "Vzz_axis": "at 32° to its shortest bond (to O)", "isotope": "209Bi", "quadrupole_coupling_size_MHz": 405, "highest_NQR_line_MHz": 66.5}, "Bi4": {"Vzz_1e21_V_per_m2": 22.3, "asymmetry": 0.25, "Vzz_axis": "at 84° to its shortest bond (to O)", "isotope": "209Bi", "quadrupole_coupling_size_MHz": 227, "highest_NQR_line_MHz": 37.7}, "Bi5": {"Vzz_1e21_V_per_m2": -23.3, "asymmetry": 0.5, "Vzz_axis": "at 34° to its shortest bond (to O)", "isotope": "209Bi", "quadrupole_coupling_size_MHz": 238, "highest_NQR_line_MHz": 38.9}, "Bi6": {"Vzz_1e21_V_per_m2": -35.7, "asymmetry": 0.39, "Vzz_axis": "towards a neighbouring O", "isotope": "209Bi", "quadrupole_coupling_size_MHz": 364, "highest_NQR_line_MHz": 60.0}, "Bi7": {"Vzz_1e21_V_per_m2": -36.3, "asymmetry": 0.38, "Vzz_axis": "at 12° to its shortest bond (to O)", "isotope": "209Bi", "quadrupole_coupling_size_MHz": 370, "highest_NQR_line_MHz": 61.0}, "Ti1": {"Vzz_1e21_V_per_m2": 1.5, "asymmetry": 0.87, "isotope": "49Ti", "quadrupole_coupling_size_MHz": 8.99, "highest_NQR_line_MHz": 1.77}, "Ti2": {"Vzz_1e21_V_per_m2": 2.82, "asymmetry": 0.17, "isotope": "49Ti", "quadrupole_coupling_size_MHz": 16.8, "highest_NQR_line_MHz": 3.59}, "Ti3": {"Vzz_1e21_V_per_m2": 2.02, "asymmetry": 0.95, "isotope": "49Ti", "quadrupole_coupling_size_MHz": 12.1, "highest_NQR_line_MHz": 2.34}, "Ti4": {"Vzz_1e21_V_per_m2": 2.46, "asymmetry": 0.72, "isotope": "49Ti", "quadrupole_coupling_size_MHz": 14.7, "highest_NQR_line_MHz": 2.97}, "Ti5": {"Vzz_1e21_V_per_m2": 1.93, "asymmetry": 0.68, "isotope": "49Ti", "quadrupole_coupling_size_MHz": 11.6, "highest_NQR_line_MHz": 2.35}, "Ti6": {"Vzz_1e21_V_per_m2": 1.7, "asymmetry": 0.62, "isotope": "49Ti", "quadrupole_coupling_size_MHz": 10.1, "highest_NQR_line_MHz": 2.09}, "O1": {"Vzz_1e21_V_per_m2": -2.03, "asymmetry": 0.15, "isotope": "17O", "quadrupole_coupling_size_MHz": 1.26, "highest_NQR_line_MHz": 0.375}, "O2": {"Vzz_1e21_V_per_m2": 7.38, "asymmetry": 0.63, "isotope": "17O", "quadrupole_coupling_size_MHz": 4.57, "highest_NQR_line_MHz": 1.29}, "O3": {"Vzz_1e21_V_per_m2": 2.0, "asymmetry": 0.41, "isotope": "17O", "quadrupole_coupling_size_MHz": 1.24, "highest_NQR_line_MHz": 0.36}, "O4": {"Vzz_1e21_V_per_m2": -1.61, "asymmetry": 0.16, "isotope": "17O", "quadrupole_coupling_size_MHz": 0.997, "highest_NQR_line_MHz": 0.298}, "O5": {"Vzz_1e21_V_per_m2": -2.24, "asymmetry": 0.24, "isotope": "17O", "quadrupole_coupling_size_MHz": 1.39, "highest_NQR_line_MHz": 0.412}, "O6": {"Vzz_1e21_V_per_m2": -4.53, "asymmetry": 0.42, "isotope": "17O", "quadrupole_coupling_size_MHz": 2.8, "highest_NQR_line_MHz": 0.814}, "O7": {"Vzz_1e21_V_per_m2": -4.23, "asymmetry": 0.48, "isotope": "17O", "quadrupole_coupling_size_MHz": 2.62, "highest_NQR_line_MHz": 0.754}, "O8": {"Vzz_1e21_V_per_m2": -1.98, "asymmetry": 0.3, "isotope": "17O", "quadrupole_coupling_size_MHz": 1.23, "highest_NQR_line_MHz": 0.362}, "O9": {"Vzz_1e21_V_per_m2": -1.2, "asymmetry": 0.53, "isotope": "17O", "quadrupole_coupling_size_MHz": 0.74, "highest_NQR_line_MHz": 0.211}, "O10": {"Vzz_1e21_V_per_m2": -2.65, "asymmetry": 0.21, "isotope": "17O", "quadrupole_coupling_size_MHz": 1.64, "highest_NQR_line_MHz": 0.488}, "O11": {"Vzz_1e21_V_per_m2": 5.16, "asymmetry": 0.98, "isotope": "17O", "quadrupole_coupling_size_MHz": 3.19, "highest_NQR_line_MHz": 0.847}, "O12": {"Vzz_1e21_V_per_m2": -2.01, "asymmetry": 0.14, "isotope": "17O", "quadrupole_coupling_size_MHz": 1.25, "highest_NQR_line_MHz": 0.372}, "O13": {"Vzz_1e21_V_per_m2": -2.55, "asymmetry": 1.0, "isotope": "17O", "quadrupole_coupling_size_MHz": 1.58, "highest_NQR_line_MHz": 0.417}, "O14": {"Vzz_1e21_V_per_m2": 3.32, "asymmetry": 0.49, "isotope": "17O", "quadrupole_coupling_size_MHz": 2.06, "highest_NQR_line_MHz": 0.592}, "O15": {"Vzz_1e21_V_per_m2": -3.33, "asymmetry": 0.26, "isotope": "17O", "quadrupole_coupling_size_MHz": 2.06, "highest_NQR_line_MHz": 0.61}, "O16": {"Vzz_1e21_V_per_m2": -5.22, "asymmetry": 0.92, "isotope": "17O", "quadrupole_coupling_size_MHz": 3.23, "highest_NQR_line_MHz": 0.866}, "O17": {"Vzz_1e21_V_per_m2": 4.03, "asymmetry": 0.66, "isotope": "17O", "quadrupole_coupling_size_MHz": 2.49, "highest_NQR_line_MHz": 0.697}, "O18": {"Vzz_1e21_V_per_m2": 2.17, "asymmetry": 0.95, "isotope": "17O", "quadrupole_coupling_size_MHz": 1.34, "highest_NQR_line_MHz": 0.358}, "O19": {"Vzz_1e21_V_per_m2": 2.14, "asymmetry": 0.88, "isotope": "17O", "quadrupole_coupling_size_MHz": 1.32, "highest_NQR_line_MHz": 0.357}, "O20": {"Vzz_1e21_V_per_m2": -4.98, "asymmetry": 0.7, "isotope": "17O", "quadrupole_coupling_size_MHz": 3.08, "highest_NQR_line_MHz": 0.857}, "O21": {"Vzz_1e21_V_per_m2": -3.45, "asymmetry": 0.26, "isotope": "17O", "quadrupole_coupling_size_MHz": 2.13, "highest_NQR_line_MHz": 0.632}, "O22": {"Vzz_1e21_V_per_m2": -2.38, "asymmetry": 0.77, "isotope": "17O", "quadrupole_coupling_size_MHz": 1.47, "highest_NQR_line_MHz": 0.405}, "O23": {"Vzz_1e21_V_per_m2": 3.35, "asymmetry": 0.46, "isotope": "17O", "quadrupole_coupling_size_MHz": 2.07, "highest_NQR_line_MHz": 0.599}, "O24": {"Vzz_1e21_V_per_m2": -2.65, "asymmetry": 0.53, "isotope": "17O", "quadrupole_coupling_size_MHz": 1.64, "highest_NQR_line_MHz": 0.469}}}, "structure": {"cell": {"a": 5.364, "b": 5.423, "c": 16.91, "alpha": 99.22, "beta": 90.02, "gamma": 89.84}, "sites": [["Ca", "1a", -0.0047, -0.0007, -0.0008], ["Bi", "1a", 0.0006, 0.1613, 0.2616], ["Bi", "1a", 0.0298, 0.3049, 0.5589], ["Bi", "1a", 0.4972, 0.8056, 0.5588], ["Bi", "1a", 0.5259, 0.5089, 0.9928], ["Bi", "1a", 0.5232, 0.6638, 0.2613], ["Bi", "1a", 0.5367, 0.3996, 0.7137], ["Bi", "1a", 0.9917, 0.8965, 0.7126], ["Ti", "1a", 0.0186, 0.6785, 0.3873], ["Ti", "1a", 0.021, 0.3992, 0.8744], ["Ti", "1a", 0.0219, 0.535, 0.1185], ["Ti", "1a", 0.4959, 0.9074, 0.875], ["Ti", "1a", 0.4968, 0.0351, 0.1177], ["Ti", "1a", 0.5078, 0.1796, 0.3876], ["O", "1a", 0.0536, 0.7311, 0.4901], ["O", "1a", 0.1128, 0.4319, 0.0045], ["O", "1a", 0.2028, 0.0837, 0.8726], ["O", "1a", 0.2042, 0.2142, 0.1338], ["O", "1a", 0.2531, 0.9118, 0.3503], ["O", "1a", 0.2549, 0.0791, 0.6317], ["O", "1a", 0.2707, 0.5799, 0.6317], ["O", "1a", 0.2752, 0.4123, 0.3501], ["O", "1a", 0.3049, 0.7234, 0.1384], ["O", "1a", 0.3165, 0.5821, 0.8736], ["O", "1a", 0.4244, 0.9135, 0.0042], ["O", "1a", 0.4712, 0.2297, 0.4905], ["O", "1a", 0.5832, 0.8394, 0.7706], ["O", "1a", 0.5849, 0.0545, 0.2311], ["O", "1a", 0.7381, 0.8813, 0.3658], ["O", "1a", 0.7152, 0.1869, 0.9111], ["O", "1a", 0.7121, 0.2815, 0.0914], ["O", "1a", 0.7558, 0.0777, 0.6319], ["O", "1a", 0.77, 0.5782, 0.6321], ["O", "1a", 0.7941, 0.675, 0.9124], ["O", "1a", 0.7897, 0.3803, 0.3672], ["O", "1a", 0.7963, 0.7727, 0.0937], ["O", "1a", 0.9401, 0.5485, 0.2323], ["O", "1a", 0.9425, 0.343, 0.7694]], "relaxed_in": "r²SCAN", "starting_structure": "a guess, made by putting other elements into another crystal's structure, and relaxing or resizing it with learned potentials"}, "ground_state": {"method": "r²SCAN", "program": "dft", "energy_above_hull_meV_per_atom": 15, "magnetic_order": "ferromagnetic", "kind_of_order_is_decided_in_this_method": false}, "notes_on_the_results": {"notes": ["By Löwdin's projections, Bi2's p orbital along the axis of Vzz holds 0.63 electrons, and the two across it 0.51 each on average; Bi3's p orbital along the axis of Vzz holds 0.63 electrons, and the two across it 0.51 each on average; Bi7's p orbital along the axis of Vzz holds 0.60 electrons, and the two across it 0.51 each on average. These counts move charge from anions to cations, so they compare only between sites with like neighbours, and to about 0.03 electron. In our tests an imbalance of under 0.2 electron followed the gradient poorly.", "Where the asymmetry is near 1, Vzz's sign and axis say little.", "The remaining notes are on the crystal's structure and ground state.", "The magnetic order is undecided, since the lowest states are too close to rank with confidence.", "The gap depends on the order: in r²SCAN and on the same k-points, another state, with opposed spins and no net moment, has a gap that is 0.18 eV wider.", "The ground state's band edges weren't searched for again with spin–orbit coupling, so its gap with that may be too wide.", "In r²SCAN, a gap as narrow as this crystal's is often half the real one, or less."]}, "run_times": {"this_property": ["r²SCAN single point with electric field gradients (38 atoms, 96 k-points, spin-polarised, 800 eV cutoff): 11 min on 16 vCPUs (AMD EPYC).", "r²SCAN single point (38 atoms, 96 k-points, spin-polarised): 3.5 min on 16 vCPUs (AMD EPYC).", "Together these used 3.9 vCPU-hours."]}}